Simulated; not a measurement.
{"formula": "SnSe", "space_group": "Cmcm", "property": "point defect", "of": {"defect": "Se vacancy"}, "method": {"name": "r²SCAN+rVV10 supercell at one k-point, searched from several starting structures in PBEsol, corrected for its size, and set against HSE06's band edges", "program": "VASP 6.6.1, with our DFT code for the band edges and the permittivity, and pydefect 0.10.1 for the correction", "known_error": "Seven anion vacancies' levels were 0.6 eV from measured ones on average; formation energies were 0.5 eV off for Schottky and Frenkel pairs, nearly all in halides, and a like calculation of neutral oxygen vacancies was 0.8 eV off."}, "notes": ["Charges from +2 to 0 were calculated, in a supercell of 48 atoms whose images lie 11.8 Å apart. There, at one mean-value k-point, away from Γ, VASP relaxed seven defect structures with PBEsol, and then, with r²SCAN+rVV10, the best at each charge that the defect held. A relaxation stops, often at its first step in the second functional, once it is predicted to gain under 4 meV more in the first or 8 meV in the second, and that gain is counted. One that runs out of steps may have up to 50 meV left. The size correction (after Kumagai and Oba) uses a static permittivity taken as 21 to over 200 by axis. In our DFT code's perturbation theory with r²SCAN a polar vibration is imaginary, at 68i cm⁻¹, so the crystal has no static permittivity of its own, and that vibration is taken as real and very soft.", "The remaining notes are on the crystal's structure and ground state.", "A real form can lie above another if it is made at high pressure or temperature. DFT can also misrank two forms, as r²SCAN puts rutile above anatase, and hcp Co above bcc."], "caution": "Some of these results are doubtful; see the notes after them.", "values": {"host_band_gap_eV": 0.48, "stable_charges": [2, 0], "further_charges_may_be_stable": true, "transition_levels": [{"charges": "+2/0", "above_valence_band_eV": 0.26, "below_conduction_band_eV": 0.22}], "formation_energy_with_fermi_level_at_valence_band_top_eV": {"+2": 0.79, "+1": 1.26, "0": 1.31}, "formation_energy_with_fermi_level_in_mid_gap_eV": 1.27, "growth_for_these_energies": {"favours_the_defect": "most", "chemical_potentials_from_elements_at_0_K_eV": {"Se": -0.92}, "in_equilibrium_with": ["elemental Sn"]}, "opposite_growth": {"chemical_potentials_from_elements_at_0_K_eV": {"Se": -0.42}, "in_equilibrium_with": ["solid Sn₂Se₃ (structure by analogy)"], "adds_to_formation_energy_eV": 0.49}}, "structure": {"cell": {"a": 4.249, "b": 11.787, "c": 4.224}, "sites": [["Sn", "4c", 0, 0.1252, 0.25], ["Se", "4c", 0, 0.3547, 0.25]], "relaxed_in": "r²SCAN+rVV10", "starting_structure": "a measured one from the Crystallography Open Database"}, "ground_state": {"method": "r²SCAN+rVV10", "program": "our DFT code", "energy_above_hull_meV_per_atom": 20, "magnetic_order": "none"}, "notes_on_the_results": {"notes": ["By its imaginary polar vibration the perfect crystal would distort at 0 K, and these numbers are for the undistorted form.", "Aligned by the mean electrostatic potential, HSE06's valence-band top lies 0.11 eV below r²SCAN+rVV10's, and its conduction-band bottom 0.10 eV above r²SCAN+rVV10's, whose gap is 0.28 eV with the supercell's settings. These values leave out spin–orbit coupling, which narrows the ground state's gap by 0.03 eV. Unless it is said below, a deep level stays put while those edges move, so its depth changes by that edge's shift.", "The level (+2/0) takes more than one electron at once (negative U), and there the charge +1 lies 0.21 eV higher.", "At a charge of +2, its 5 nearest Sn (at first 2.70 to 3.01 Å away) move by up to 0.5 Å outwards. At a charge of 0, its 5 nearest Sn (at first 2.70 to 3.01 Å away) move by up to 0.5 Å inwards.", "No run was made at a negative charge, since the search stops where PBEsol shows no level of the defect's own for more electrons, so such a state isn't ruled out. That near the valence-band top, and at so high a charge, (+2/0) may not lie in the gap at all, given the error of the correction for the cell's size.", "The remaining notes are on the crystal's structure and ground state.", "The crystal lies 20 meV per atom above another structure of this formula, one from the Materials Project in space group Pnma.", "In r²SCAN+rVV10, a gap as narrow as this crystal's is often half the real one, or less."]}, "run_times": {"this_property": ["Our DFT code, r²SCAN single point, 2 runs (4 atoms): 4 s (120 k-points) and 7 s (420 k-points) on 4 vCPUs (AMD EPYC).", "Our DFT code, r²SCAN single point with band energies, 4 runs (4 atoms): from 5 s (192 k-points, bands at 4 k-points) to 7 s (216 k-points, bands at 24 k-points) on 4 vCPUs, summing to 26 s.", "Our DFT code, HSE06 single point with band energies (4 atoms, 189 k-points, bands at 10 k-points): 85 s on 16 vCPUs (Intel Xeon).", "Our DFT code, r²SCAN DFPT Γ-point phonons, permittivity and Born charges with their ground state (4 atoms, 420 k-points, 990-point k-mesh for the density and further k-points of its own for the field's response): 53 s on 16 vCPUs (AMD EPYC).", "pydefect, finite-size charge corrections, 6 runs: 2 to 3 s each on 4 vCPUs (AMD EPYC), summing to 17 s.", "Its runs, timed or not, include those on the perfect crystal, and any on an element, but not those behind its hull of competing phases."]}}